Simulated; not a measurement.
{"formula": "Ti3Co2", "space_group": "P4/mmm", "property": "optical response and colour of a metal", "method": {"name": "r²SCAN", "program": "dft", "known_error": "In our tests on 21 metals, its reflectance near 633 nm missed the measured one by 4 percentage points in the median, but by 19 to 28 in copper, TiN and AuAl₂, and in an earlier test by 38 in VN."}, "notes": ["The spectrum is that of independent particles, without local fields or spin–orbit coupling. The free electrons' damping isn't calculated, but taken as 0.1 eV. The transitions between bands are smeared by 0.1 eV, and their lifetimes, which would smooth peaks and dips, are left out.", "A reflectance is a flat surface's at normal incidence, and the colour is that of its mirror reflection in daylight. They and ε are means over polarisations. The film is free-standing and has that mean ε, and the sunlight is AM1.5G. The sphere is far smaller than the wavelength, and a value for a range is a mean over photon energy. The dip is the lowest clear local minimum from 390 to 750 nm, and its place is only rough.", "These are the figures of the magnetic order that is given, and can change much with that order. The plasma energy and colour can be far off if the moments are false.", "The lowest plasmon is taken as the first energy at which ε₁ rises through zero with an ε₂ under 2, or under 5 if that zero is sharp. The strongest peak of energy loss can lie far higher. Over 8 eV ε₁ often grazes zero, so the plasmon can be many eV wide, and another zero could have counted. Its energy hasn't been tested against measurement.", "The remaining notes are on the crystal's structure and ground state.", "r²SCAN puts the magnetic metals Cr, Fe and Co too low in energy beside many of their compounds, so one that has been made can seem unstable, most of all where that element is among its competing phases.", "r²SCAN can give a metal moments that are too large, or that the real one lacks, and can choose the wrong order."], "caution": "The crystal's structure or ground state is in some doubt; see the notes after the results.", "structure": {"cell": {"a": 2.985, "c": 15.78}, "sites": [["Ti", "1a", 0, 0, 0], ["Ti", "1d", 0.5, 0.5, 0.5], ["Ti", "2g", 0, 0, 0.1894], ["Ti", "2g", 0, 0, 0.3792], ["Co", "2h", 0.5, 0.5, 0.0947], ["Co", "2h", 0.5, 0.5, 0.2829]], "relaxed_in": "r²SCAN", "starting_structure": "a calculated one from the Alexandria database"}, "values": {"unscreened_plasma_energy_of_free_electrons_eV": 3.44, "least_unscreened_plasma_energy_over_polarisations_eV": 2.68, "polarisation_of_plasmon_and_onset": "across c", "lowest_plasmon_eV": 16.2, "interband_onset_eV": null, "reflectance_percent": {"450 nm": 53, "550 nm": 49, "633 nm": 48, "650 nm": 48}, "permittivity_at_633_nm": {"ε1": 8.8, "ε2": 19}, "dip_in_reflectance": {"wavelength_nm": 670, "reflectance_percent": 48}, "interband_ε2": {"0.5 eV": 63, "0.75 eV": 39, "1 eV": 25, "1.25 eV": 21, "1.5 eV": 21, "2 eV": 19, "3 eV": 25, "5 eV": 8.1}, "colour_CIELAB": {"L*": 75, "a*": 1, "b*": -4, "C*": 4}, "sunlight_absorbed_by_an_opaque_piece_percent": 46, "daylight_through_a_10_nm_film_percent": 22, "width_of_hyperbolic_range_eV": 0.0, "absorption_of_a_small_sphere_in_water_um2_per_um3": {"400 to 700 nm": 9.4, "700 to 1350 nm": 5.8}, "mean_interband_ε2_from_800_to_2500_nm": 30}, "ground_state": {"method": "r²SCAN", "program": "dft", "energy_above_hull_meV_per_atom": 16, "magnetic_order": "ferromagnetic", "kind_of_order_is_decided_in_this_method": false}, "notes_on_the_results": {"notes": ["The free electrons' plasma energy is 3.44 eV (3.8 across c and 2.7 along c). The plasmon is given for light polarised across c, where the crystal conducts best. That polarisation's ε₁ first rises through zero at 1.10 eV, but with an ε₂ of 22 that is too damped to count as a plasmon. The lowest zero that is sharp, or has little loss, is the plasmon at 16.20 eV.", "Up to 8 eV, the mean ε₂ of the transitions between bands has a local peak of 25 at 3.0 eV. For light polarised across c, the ε₂ of the transitions between bands is already over 1 at 0.3 eV, the lowest energy that is looked at, so no onset is given. A clear window, in which it stays under 1 just above the plasmon, is looked for only where the plasmon lies under 5 eV.", "The absorption of a small sphere of it in water has no strong, clear peak between 0.5 and 5 eV, but rises to 60 μm² per μm³ by 5 eV. The sphere's plasmon needs ε₁ near −3.5 and a small ε₂.", "From 3.14 eV to 3.39 eV, ε₁ is negative for one polarisation and positive for another, and that is the widest of several such stretches. But to count as hyperbolic it has to be larger in size than ε₂ in both, and no such range is 0.05 eV wide. Within that stretch it comes nearest at 3.24 eV, where ε is −1.6 + 24i across c and 1.6 + 23i along c.", "The remaining notes are on the crystal's structure and ground state.", "The magnetic order is undecided, since the lowest states are too close to rank with confidence."]}, "run_times": {"this_property": ["r²SCAN single point with independent-particle optics (10 atoms, 676 k-points, 338-point k-mesh for the optics, 170 bands, k·p interpolation between the k-points, spin-polarised): 68 s on 16 vCPUs (AMD EPYC)."]}}